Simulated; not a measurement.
{"formula": "CsGd(NH2)4", "space_group": "Cc", "property": "electric field gradients and quadrupole couplings", "method": {"name": "r²SCAN", "program": "dft", "known_error": "In our tests on 74 crystals, none a known magnet or with a U, 83 quadrupole couplings lay typically 10% from the measured ones, but small ones can be far off, and in four salts with nearly degenerate d orbitals Fe's Mössbauer splittings were mostly 1.6 to 3 times too large."}, "notes": ["The gradients are for atoms at rest. Vzz is the tensor's principal value of largest size. A coupling is the size of eQVzz/h, for the isotope's tabulated quadrupole moment Q (Stone, IAEA, INDC(NDS)-0833, 2021). A site's number counts its element's sites in the structure's order.", "Spin–orbit coupling is left out, which can move the gradients at and beside Gd. In our tests it moved some heavy elements' by next to nothing, and Bi's in Bi₂Se₃ by over half.", "The gradient at Gd is less sure than the known error says: in our tests on three metals, Gd's was 0.4 to 1.6 times the measured one.", "The gradients are those of the magnetic state, whose order, uneven filling of the orbitals or slight distortion can give a site a gradient or an asymmetry that the structure's symmetry forbids. Where it makes a site's atoms differ, the largest is given. An NQR line leaves out the hyperfine field of that order, which would split it.", "Our tests had no ²H, and no ¹⁴N in a molecule. Where water or a CH₃, NH₃ or NH₄ group turns, a measured coupling is an average, and can be far smaller.", "The remaining notes are on the crystal's structure and ground state.", "The gap in r²SCAN is typically 20 to 30% too narrow, by our tests.", "r²SCAN can choose the wrong magnetic order, or give one to a crystal that really has none."], "caution": "Some of these results are doubtful; see the notes after them.", "values": {"sites": {"Cs": {"Vzz_1e21_V_per_m2": 7.8, "asymmetry": 0.34, "isotope": "133Cs", "quadrupole_coupling_size_MHz": 0.647, "highest_NQR_line_MHz": 0.137}, "Gd": {"Vzz_1e21_V_per_m2": -4.42, "asymmetry": 0.92, "isotope": "155Gd", "quadrupole_coupling_size_MHz": 136, "highest_NQR_line_MHz": 76.9}, "N1": {"Vzz_1e21_V_per_m2": -7.37, "asymmetry": 0.82, "Vzz_axis": "at 89° to the line to its nearest atom, an H", "isotope": "14N", "quadrupole_coupling_size_MHz": 3.64, "highest_NQR_line_MHz": 3.48}, "N2": {"Vzz_1e21_V_per_m2": -6.69, "asymmetry": 0.89, "Vzz_axis": "at 88° to the line to its nearest atom, an H", "isotope": "14N", "quadrupole_coupling_size_MHz": 3.3, "highest_NQR_line_MHz": 3.21}, "N3": {"Vzz_1e21_V_per_m2": -6.62, "asymmetry": 0.9, "Vzz_axis": "at 88° to the line to its nearest atom, an H", "isotope": "14N", "quadrupole_coupling_size_MHz": 3.27, "highest_NQR_line_MHz": 3.19}, "N4": {"Vzz_1e21_V_per_m2": -7.26, "asymmetry": 0.84, "Vzz_axis": "at 89° to the line to its nearest atom, an H", "isotope": "14N", "quadrupole_coupling_size_MHz": 3.59, "highest_NQR_line_MHz": 3.44}, "H1": {"Vzz_1e21_V_per_m2": 3.86, "asymmetry": 0.14, "isotope": "2H", "quadrupole_coupling_size_MHz": 0.267, "highest_NQR_line_MHz": 0.209}, "H2": {"Vzz_1e21_V_per_m2": 3.87, "asymmetry": 0.09, "isotope": "2H", "quadrupole_coupling_size_MHz": 0.268, "highest_NQR_line_MHz": 0.207}, "H3": {"Vzz_1e21_V_per_m2": 3.89, "asymmetry": 0.13, "isotope": "2H", "quadrupole_coupling_size_MHz": 0.269, "highest_NQR_line_MHz": 0.211}, "H4": {"Vzz_1e21_V_per_m2": 3.62, "asymmetry": 0.11, "isotope": "2H", "quadrupole_coupling_size_MHz": 0.25, "highest_NQR_line_MHz": 0.194}, "H5": {"Vzz_1e21_V_per_m2": 3.59, "asymmetry": 0.1, "isotope": "2H", "quadrupole_coupling_size_MHz": 0.248, "highest_NQR_line_MHz": 0.192}, "H6": {"Vzz_1e21_V_per_m2": 3.84, "asymmetry": 0.12, "isotope": "2H", "quadrupole_coupling_size_MHz": 0.266, "highest_NQR_line_MHz": 0.207}, "H7": {"Vzz_1e21_V_per_m2": 3.89, "asymmetry": 0.1, "isotope": "2H", "quadrupole_coupling_size_MHz": 0.269, "highest_NQR_line_MHz": 0.208}, "H8": {"Vzz_1e21_V_per_m2": 3.82, "asymmetry": 0.12, "isotope": "2H", "quadrupole_coupling_size_MHz": 0.264, "highest_NQR_line_MHz": 0.206}}}, "structure": {"cell": {"a": 7.285, "b": 18.027, "c": 5.877, "beta": 112.59}, "sites": [["Cs", "4a", 0, 0.1918, 0], ["Gd", "4a", -0.0117, 0.4342, 1.0014], ["N", "4a", 0.2115, 0.3469, 0.9339], ["N", "4a", 0.1839, 0.4585, 0.4331], ["N", "4a", 0.29, 0.0408, 0.071], ["N", "4a", 0.2915, 0.1586, 0.5885], ["H", "4a", 0.1809, 0.3135, 0.784], ["H", "4a", 0.1531, 0.0173, 1.0233], ["H", "4a", 0.1438, 0.1594, 0.5559], ["H", "4a", 0.1854, 0.4246, 0.573], ["H", "4a", 0.2813, 0.0726, 0.9234], ["H", "4a", 0.3378, 0.374, 0.9455], ["H", "4a", 0.3257, 0.4776, 0.4851], ["H", "4a", 0.3566, 0.181, 0.7608]], "relaxed_in": "r²SCAN", "starting_structure": "a guess, made by putting other elements into another crystal's structure, and relaxing or resizing it with learned potentials"}, "ground_state": {"method": "r²SCAN", "program": "dft", "energy_above_hull_meV_per_atom": 0, "magnetic_order": "antiferromagnetic"}, "notes_on_the_results": {"notes": ["By Löwdin's projections, N1's p orbital along the axis of Vzz holds 1.72 electrons, and the two across it 1.35 each on average; N2's p orbital along the axis of Vzz holds 1.70 electrons, and the two across it 1.36 each on average; N4's p orbital along the axis of Vzz holds 1.72 electrons, and the two across it 1.35 each on average. These counts move charge from anions to cations, so they compare only between sites with like neighbours, and to about 0.03 electron. In our tests such counts followed large changes of a gradient, but not always those of about 10%.", "Where the asymmetry is near 1, Vzz's sign and axis say little."]}, "run_times": {"this_property": ["r²SCAN single point with electric field gradients (28 atoms, 120 k-points, spin-polarised): 2.3 min on 16 vCPUs (Intel Xeon).", "r²SCAN single point (28 atoms, 120 k-points, spin-polarised): 90 s on 16 vCPUs (Intel Xeon).", "Together these used 61 vCPU-minutes."]}}